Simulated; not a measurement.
{"formula": "Zn2MnWO6", "space_group": "R3", "property": "band gap and magnetic moments under pressure", "method": {"name": "r²SCAN+U (U = 1.7 eV on Mn and 3 eV on W), from cells of slightly less and more volume with the shape and atoms relaxed, at 0 K", "program": "dft", "known_error": "In our tests of r²SCAN on nine mostly stiff crystals without moments, the gap's dE/d ln V was on average 1.0 eV from the measured one and its dE/dP 7 meV per GPa, though a soft crystal's error per GPa can be many times that, and those tests say nothing of a magnet's slopes."}, "notes": ["The slopes leave out spin–orbit coupling, which can change them.", "The remaining notes are on the crystal's structure and ground state.", "In our tests on oxides of divalent Mn or Ni, the gap in r²SCAN with a U was mostly too narrow, by up to 1.8 eV.", "r²SCAN+U can choose the wrong magnetic order, or give one to a crystal that really has none."], "caution": "Some of these results are doubtful; see the notes after them.", "structure": {"cell": {"a": 5.234, "c": 14.009}, "sites": [["Zn", "3a", 0, 0, 0], ["Zn", "3a", 0, 0, 0.4658], ["Mn", "3a", 0, 0, 0.7109], ["W", "3a", 0, 0, 0.2113], ["O", "9b", 0.0148, 0.6993, 0.2764], ["O", "9b", 0.0487, 0.3774, 0.7814]], "relaxed_in": "r²SCAN+U (U = 1.7 eV on Mn and 3 eV on W)", "starting_structure": "a calculated one from the Alexandria database"}, "values": {"gap_slope_with_pressure_meV_per_GPa": null, "gap_slope_with_log_volume_eV": null, "least_direct_gap_slope_with_log_volume_eV": 6.02, "log_moment_slope_with_log_volume": 0.12, "hydrostatic_bulk_modulus_GPa": 145}, "ground_state": {"method": "r²SCAN+U", "program": "dft", "energy_above_hull_meV_per_atom": 68, "band_gap_eV": 2.31, "band_gap_with_spin_orbit_eV": 2.23, "magnetic_order": "antiferromagnetic"}, "notes_on_the_results": {"notes": ["With 2% less and more volume (steps of 0.02 in ln V), and the shape and atoms relaxed, in the same magnetic order, the pressure changes by +3.01 and −2.78 GPa, which is a bulk modulus of 145 GPa. Each 1% of volume changes a by 0.30% and c by 0.41%.", "The r²SCAN+U gap changes by −111 meV when squeezed and by +98 meV when stretched. Those make no single slope, as the top of the valence bands moves to another k-point when squeezed. The squeezed side alone gives a dE/d ln V of 5.56 eV and the stretched side 4.91, and neither counts as a result.", "The least direct gap changes by −118 meV when squeezed and by +123 meV when stretched, so its dE/d ln V is 6.02 eV and its dE/dP is −41.7 meV per GPa.", "The integral of the spin density's size, which is 0.49 μB per atom, changes by −0.26% when squeezed and by +0.24% when stretched, so d ln m/d ln V is 0.12."]}, "run_times": {"this_property": ["r²SCAN+U relaxation in a fixed cell, 5 runs (20 atoms, 196 k-points, spin-polarised): from 29 s (4 steps) to 60 s (6 steps) on 16 vCPUs, summing to 4.0 min.", "r²SCAN+U single point with band energies, 3 runs (20 atoms, 196 k-points, spin-polarised): from 11 s (bands at 28 k-points) to 39 s (bands at 29 k-points) on 16 vCPUs, summing to 81 s.", "Together these used 86 vCPU-minutes."]}}